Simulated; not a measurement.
{"formula": "LaRu4P12", "space_group": "Im-3", "property": "the elastic constants, and the bulk, shear and Young's moduli", "method": {"name": "small strains, starting from the crystal as relaxed in r²SCAN", "program": "VASP 6.6.1", "run_in": "r²SCAN", "as_run": ["VASP strained the relaxed crystal, in r²SCAN."], "in_general": "The cell is strained slightly along each independent direction, its atoms are relaxed, and the elastic constants are read from the stresses, in the ground state's own method and magnetic order. The moduli are Hill's means for a dense polycrystal at 0 K. They say how a perfect crystal gives at first, and nothing of when it yields or breaks. Our DFT code, VASP or ABINIT gives the forces and stresses, and our own scripts fit the constants to them. Outside our DFT code they also relax the atoms, and they correct VASP's stress for its cutoff."}, "notes": ["VASP strained the relaxed crystal, in r²SCAN."], "values": {"bulk_modulus_in_GPa": 174, "shear_modulus_in_GPa": 111, "Young's_modulus_in_GPa": 274}, "structure": {"cell": {"a": 8.081}, "sites": [["La", "2a", 0, 0, 0], ["Ru", "8c", 0.25, 0.25, 0.25], ["P", "24g", 0, 0.1438, 0.3583]], "relaxed_in": "r²SCAN", "starting_structure": "a calculated one from the Materials Project"}, "notes_on_the_results": {"notes": ["Elastic constants in GPa (atoms relaxed under strains of about 2%): C₁₁ = 318, C₁₂ = 102, C₄₄ = 113.", "A polycrystal, by Hill's mean: bulk modulus 174 GPa, shear modulus 111 GPa, Young's modulus 274 GPa, Poisson's ratio 0.24."]}, "run_times": {"this_calculation": ["The learned potential PET-OMat, finite-difference Hessian to precondition DFT's relaxation, 2 runs (17 atoms): 10 s each on 4 vCPUs (AMD EPYC).", "VASP, r²SCAN relaxation in a fixed cell for the elastic constants, 2 runs (17 atoms, 9×9×9 k-mesh): 42 min (4 steps) and 49 min (3 steps) on 32 vCPUs (Intel Xeon).", "Together these used 49 vCPU-hours."]}}